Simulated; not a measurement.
{"formula": "BaN2", "space_group": "C2/c", "property": "a calculation that gave no result", "of": {"calculation": "a core-hole calculation", "settings": {"element": "N", "functional": "hse06"}}, "method": {"name": "a core-hole calculation in HSE06, for the crystal as relaxed in r²SCAN", "program": "dft"}, "notes": ["The remaining notes are on the crystal's structure and ground state.", "r²SCAN makes azides too stable beside N₂. So an azide can seem stable though the real one would release energy by giving off N₂."], "caution": "The crystal's structure or ground state is in some doubt; see the notes after the results.", "structure": {"cell": {"a": 7.162, "b": 4.406, "c": 7.324, "beta": 105.28}, "sites": [["Ba", "4e", 0, 0.1989, 0.25], ["N", "8f", 0.2033, 0.3552, 0.9546]], "relaxed_in": "r²SCAN", "starting_structure": "a measured one from the Crystallography Open Database"}, "ground_state": {"method": "r²SCAN", "program": "dft", "energy_above_hull_meV_per_atom": 0, "magnetic_order": "antiferromagnetic"}, "notes_on_the_results": {"notes": ["The DFT code gave no binding energy for this hole.", "The remaining notes are on the crystal's structure and ground state.", "An estimate puts this formula's other structure higher. It rests on a stored DFT result in the DFT code's r²SCAN.", "Only some starts reach its moments, and DFT often gives such a metal moments that the real one lacks, so this one's may not be real.", "In its magnetic order, a distortion strains the crystal by up to 0.3%, which is averaged out in the structure that is given."]}, "run_times": {"this_calculation": ["HSE06 single point (12 atoms, 128 k-points, spin-polarised): 35 s on 16 vCPUs (AMD EPYC).", "HSE06 ΔSCF core-level binding energy from a ground state and a core-hole run (24 atoms, 4×4×4 k-mesh, spin-polarised): 49 min on 32 vCPUs (Intel Xeon).", "Together these used 27 vCPU-hours."]}}